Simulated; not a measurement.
{"formula": "BaSb2F12", "space_group": "P-1", "property": "infrared spectrum", "method": {"name": "r²SCAN+rVV10, from the harmonic vibrations at Γ and the Born charges, with the response to a field in r²SCAN", "program": "dft", "known_error": "In our tests of r²SCAN on 200 measured infrared and Raman lines of 41 crystals, half of the frequencies were within 1.6% and nine in ten within 7%, soft ones worst, but no intensity was compared with a measurement."}, "notes": ["By symmetry, the optical modes are 21Ag, seen in Raman spectra alone; and 21Au, seen in infrared spectra alone.", "The lines are at their harmonic, transverse frequencies. Stability away from Γ wasn't calculated. Intensities are areas, averaged over directions and for a mole of the formula as it's written. A relative one has the largest as 100, and is null where symmetry forbids the line. Only the main shares of the kinetic energy are given. A line with no motion named may still stretch bonds.", "The values leave out spin–orbit coupling.", "The remaining notes are on the crystal's structure and ground state.", "The gap of a halide in r²SCAN+rVV10 is typically 25 to 35% too narrow, by our tests."], "values": {"infrared_active_lines": 21, "strongest_line_cm-1": 625, "its_intensity_km_per_mol": 515, "total_intensity_km_per_mol": 2735, "highest_polar_longitudinal_frequency_cm-1": 722, "lines": [{"frequency_cm-1": 63, "symmetry": "Ag", "relative_intensity": null, "raman_active": true, "kinetic_energy": "Sb 52%, F 48%", "motion": "shifts SbF₆ groups"}, {"frequency_cm-1": 72, "symmetry": "Au", "relative_intensity": 7, "raman_active": false, "kinetic_energy": "Ba 50%, F 43%"}, {"frequency_cm-1": 78, "symmetry": "Ag", "relative_intensity": null, "raman_active": true, "kinetic_energy": "Sb 54%, F 46%", "motion": "shifts SbF₆ groups"}, {"frequency_cm-1": 87, "symmetry": "Au", "relative_intensity": 10, "raman_active": false, "kinetic_energy": "F 51%, Ba 45%"}, {"frequency_cm-1": 94, "symmetry": "Au", "relative_intensity": 8, "raman_active": false, "kinetic_energy": "F 52%, Ba 42%"}, {"frequency_cm-1": 98, "symmetry": "Ag", "relative_intensity": null, "raman_active": true, "kinetic_energy": "Sb 57%, F 43%", "motion": "shifts SbF₆ groups"}, {"frequency_cm-1": 106, "symmetry": "Ag", "relative_intensity": null, "raman_active": true, "kinetic_energy": "F 97%", "motion": "turns SbF₆ groups"}, {"frequency_cm-1": 115, "symmetry": "Au", "relative_intensity": 9, "raman_active": false, "kinetic_energy": "F 77%, Ba 22%", "motion": "turns SbF₆ groups"}, {"frequency_cm-1": 121, "symmetry": "Au", "relative_intensity": 7, "raman_active": false, "kinetic_energy": "F 74%, Ba 23%", "motion": "turns SbF₆ groups"}, {"frequency_cm-1": 130, "symmetry": "Ag", "relative_intensity": null, "raman_active": true, "kinetic_energy": "F 99%", "motion": "turns SbF₆ groups"}, {"frequency_cm-1": 136, "symmetry": "Au", "relative_intensity": 8, "raman_active": false, "kinetic_energy": "F 50%, Ba 43%"}, {"frequency_cm-1": 143, "symmetry": "Ag", "relative_intensity": null, "raman_active": true, "kinetic_energy": "F 99%", "motion": "turns SbF₆ groups"}, {"frequency_cm-1": 186, "symmetry": "Ag", "relative_intensity": null, "raman_active": true, "kinetic_energy": "F 99%", "motion": "bends SbF₆ groups"}, {"frequency_cm-1": 190, "symmetry": "Au", "relative_intensity": 0, "raman_active": false, "kinetic_energy": "F 97%", "motion": "bends SbF₆ groups"}, {"frequency_cm-1": 201, "symmetry": "Au", "relative_intensity": 0, "raman_active": false, "kinetic_energy": "F 97%", "motion": "bends SbF₆ groups"}, {"frequency_cm-1": 203, "symmetry": "Ag", "relative_intensity": null, "raman_active": true, "kinetic_energy": "F 98%", "motion": "bends SbF₆ groups"}, {"frequency_cm-1": 213, "symmetry": "Ag", "relative_intensity": null, "raman_active": true, "kinetic_energy": "F 98%", "motion": "bends SbF₆ groups"}, {"frequency_cm-1": 217, "symmetry": "Au", "relative_intensity": 0, "raman_active": false, "kinetic_energy": "F 94%", "motion": "bends SbF₆ groups"}, {"frequency_cm-1": 247, "symmetry": "Au", "relative_intensity": 26, "raman_active": false, "kinetic_energy": "F 77%, Sb 22%", "motion": "bends SbF₆ groups"}, {"frequency_cm-1": 249, "symmetry": "Au", "relative_intensity": 41, "raman_active": false, "kinetic_energy": "F 75%, Sb 24%", "motion": "bends SbF₆ groups"}, {"frequency_cm-1": 255, "symmetry": "Ag", "relative_intensity": null, "raman_active": true, "kinetic_energy": "F 75%, Sb 25%", "motion": "bends SbF₆ groups"}, {"frequency_cm-1": 258, "symmetry": "Au", "relative_intensity": 49, "raman_active": false, "kinetic_energy": "F 75%, Sb 25%", "motion": "bends SbF₆ groups"}, {"frequency_cm-1": 265, "symmetry": "Ag", "relative_intensity": null, "raman_active": true, "kinetic_energy": "F 87%", "motion": "bends SbF₆ groups"}, {"frequency_cm-1": 282, "symmetry": "Ag", "relative_intensity": null, "raman_active": true, "kinetic_energy": "F 91%", "motion": "bends SbF₆ groups"}, {"frequency_cm-1": 284, "symmetry": "Au", "relative_intensity": 12, "raman_active": false, "kinetic_energy": "F 96%", "motion": "bends SbF₆ groups"}, {"frequency_cm-1": 302, "symmetry": "Au", "relative_intensity": 21, "raman_active": false, "kinetic_energy": "F 94%", "motion": "bends SbF₆ groups"}, {"frequency_cm-1": 305, "symmetry": "Ag", "relative_intensity": null, "raman_active": true, "kinetic_energy": "F 99%", "motion": "bends SbF₆ groups"}, {"frequency_cm-1": 308, "symmetry": "Au", "relative_intensity": 20, "raman_active": false, "kinetic_energy": "F 94%", "motion": "bends SbF₆ groups"}, {"frequency_cm-1": 312, "symmetry": "Ag", "relative_intensity": null, "raman_active": true, "kinetic_energy": "F 95%", "motion": "bends SbF₆ groups"}, {"frequency_cm-1": 328, "symmetry": "Ag", "relative_intensity": null, "raman_active": true, "kinetic_energy": "F 86%", "motion": "bends SbF₆ groups"}, {"frequency_cm-1": 504, "symmetry": "Au", "relative_intensity": 36, "raman_active": false, "kinetic_energy": "F 96%", "motion": "stretches Sb–F antisymmetrically"}, {"frequency_cm-1": 511, "symmetry": "Ag", "relative_intensity": null, "raman_active": true, "kinetic_energy": "F 97%", "motion": "stretches Sb–F antisymmetrically"}, {"frequency_cm-1": 525, "symmetry": "Au", "relative_intensity": 21, "raman_active": false, "kinetic_energy": "F 97%", "motion": "stretches Sb–F antisymmetrically"}, {"frequency_cm-1": 535, "symmetry": "Ag", "relative_intensity": null, "raman_active": true, "kinetic_energy": "F 98%", "motion": "stretches Sb–F antisymmetrically"}, {"frequency_cm-1": 601, "symmetry": "Au", "relative_intensity": 44, "raman_active": false, "kinetic_energy": "F 95%", "motion": "stretches Sb–F"}, {"frequency_cm-1": 618, "symmetry": "Ag", "relative_intensity": null, "raman_active": true, "kinetic_energy": "F 96%", "motion": "stretches Sb–F"}, {"frequency_cm-1": 625, "symmetry": "Au", "relative_intensity": 100, "raman_active": false, "kinetic_energy": "F 81%, Sb 19%", "motion": "stretches Sb–F antisymmetrically"}, {"frequency_cm-1": 628, "symmetry": "Ag", "relative_intensity": null, "raman_active": true, "kinetic_energy": "F 81%, Sb 19%", "motion": "stretches Sb–F antisymmetrically"}, {"frequency_cm-1": 677, "symmetry": "Au", "relative_intensity": 54, "raman_active": false, "kinetic_energy": "F 87%", "motion": "stretches Sb–F antisymmetrically"}, {"frequency_cm-1": 679, "symmetry": "Ag", "relative_intensity": null, "raman_active": true, "kinetic_energy": "F 84%, Sb 16%", "motion": "stretches Sb–F antisymmetrically"}, {"frequency_cm-1": 693, "symmetry": "Au", "relative_intensity": 56, "raman_active": false, "kinetic_energy": "F 85%", "motion": "stretches Sb–F antisymmetrically"}, {"frequency_cm-1": 710, "symmetry": "Ag", "relative_intensity": null, "raman_active": true, "kinetic_energy": "F 82%, Sb 18%", "motion": "stretches Sb–F antisymmetrically"}]}, "structure": {"cell": {"a": 4.916, "b": 4.924, "c": 8.864, "alpha": 101.96, "beta": 91.98, "gamma": 96.94}, "sites": [["Ba", "1a", 0, 0, 0], ["Sb", "2i", 0.4023, 0.3105, 0.7181], ["F", "2i", 0.1253, 0.4637, 0.8501], ["F", "2i", 0.1724, 0.9657, 0.7027], ["F", "2i", 0.2405, 0.4017, 0.547], ["F", "2i", 0.3116, 0.8524, 0.3812], ["F", "2i", 0.3781, 0.336, 0.2176], ["F", "2i", 0.4593, 0.7797, 0.092]], "relaxed_in": "r²SCAN+rVV10", "starting_structure": "a calculated one from the Materials Project"}, "ground_state": {"method": "r²SCAN+rVV10", "program": "dft", "energy_above_hull_meV_per_atom": 0, "magnetic_order": "none"}, "notes_on_the_results": {"notes": ["The Born charges, as means over directions and each element's atoms, are 2.71 for Ba, 4.15 for Sb and −0.92 for F.", "The remaining notes are on the crystal's structure and ground state.", "The crystal's relaxation began in space group P1 with 15 atoms in the primitive cell, and ended within 0.03 Å of the higher symmetry of space group P-1."]}, "run_times": {"this_property": ["r²SCAN+rVV10 finite-difference Γ-point phonons with their ground state (15 atoms, 48 k-points): 1.7 min on 16 vCPUs (AMD EPYC).", "r²SCAN DFPT permittivity and Born charges with their ground state (15 atoms, 48 k-points, further k-points of its own for the field's response): 10 s on 16 vCPUs (AMD EPYC).", "Together these used 29 vCPU-minutes."]}}